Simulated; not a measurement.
{"formula": "NdNi4Cd", "space_group": "F-43m", "property": "electron–phonon coupling and superconductivity", "method": {"name": "An attempt at harmonic phonons and their coupling to the electrons by linear response in r²SCAN, without spin–orbit coupling, and then at the isotropic Eliashberg equations, with an assumed μ* of 0.13, the conventional value (arXiv:cond-mat/9604124), which we take at the phonons' root mean square energy", "program": "our DFT code", "known_error": "In our tests on 39 superconductors it gave 0.3 to 5.5 times the measured transition temperature, and typically 1.3 times, on 20 its λ was typically 1.5 times the value inferred from experiment, and a few metals that hardly superconduct, or don't, got transitions of up to 12 K, but no crystal in those tests has 4f moments."}, "notes": ["The 4f moments of Nd, which would break the pairs and could remove any transition, are left out.", "The remaining notes are on the crystal's structure and ground state.", "Nd is calculated as trivalent, with its 4f electrons held in the core, so their moment and levels are left out. Its PAW file is pslibrary's, regenerated with an added f projector that was set by agreement with VASP."], "caution": "Some of these results are doubtful; see the notes after them.", "structure": {"cell": {"a": 7.064}, "sites": [["Nd", "4a", 0, 0, 0], ["Ni", "16e", 0.6233, 0.6233, 0.6233], ["Cd", "4c", 0.25, 0.25, 0.25]], "relaxed_in": "r²SCAN", "starting_structure": "a calculated one from the Materials Project"}, "values": {"electron_phonon_coupling_lambda": null, "superconducting_temperature_without_4f_moments_K": null}, "ground_state": {"method": "r²SCAN", "program": "our DFT code", "energy_above_hull_meV_per_atom": 2, "magnetic_order_without_4f_moments": "ferromagnetic"}, "notes_on_the_results": {"notes": ["No value is given. The ground state has moments, which a run in PBEsol didn't keep, and this calculation is of the crystal without them.", "The run's numbers follow all the same. They may be far off.", "Our DFT code relaxed the crystal again in r²SCAN, where its volume is 0.2% smaller. Linear response gave its harmonic phonons and their coupling to the electrons, on a mesh that stands for a supercell 12 Å wide. The electrons' smearing of 0.4 eV, with which the phonons were calculated, can hide a weak charge-density wave. For the sums over the Fermi surface, the phonons and their coupling were interpolated onto a much denser mesh.", "Coupling: λ = 0.14, with 0.66 states per eV per atom at r²SCAN's Fermi level. The phonons that couple have a logarithmic mean of 17.2 meV and a root mean square of 19.0 meV, so λ⟨ω²⟩ = 50 meV². That product goes inversely as the mass of the atoms that move, so it weighs light atoms most, and compares the strength of scattering only between crystals of like masses. The highest phonon is 33.1 meV.", "Phonons under 18.0 meV give half of λ. By wavevector, the 42% of the zone that couples most strongly gives half. The three lowest of the 18 branches give 14%. By the atoms that move, Nd gives 0.02, Ni gives 0.10 and Cd gives 0.02.", "Transition: the isotropic Eliashberg equations give none down to 0.1 K with an assumed repulsion of μ* = 0.13, or even 0.10.", "The coupling makes the electrons 1 + λ = 1.14 times as heavy, and with that their heat capacity over the temperature is γ = 10.58 mJ/(mol K²) per formula unit. The bands alone give a plasma energy of E = 3.5 eV and a Fermi speed of v = 0.33 × 10⁶ m/s, in the mean over directions. With no isotropic transition, no gap, penetration depth or coherence length is given.", "With an eighth of the points on the mesh for the Fermi surface, λ comes out 2% lower. The full mesh's density of states is within 3% of the converged one. The phonons' own mesh wasn't refined. At q = (0.5, 0.5, 0.5) in the reciprocal axes of the cell that is given, where a distortion would double the primitive cell, the phonons are merely interpolated, so an instability there could be missed.", "The remaining notes are on the crystal's structure and ground state.", "DFT often gives a metal weak moments, outside its 4f shells, that the real one lacks, so this one's may not be real. In the real crystal, ordered 4f spins can induce such weak moments, and set their order."]}, "run_times": {"this_property": ["Our DFT code, r²SCAN single point, 2 runs (6 atoms): 5 s (5×5×5 k-mesh) and 10 s (1,024 k-points) on 4 vCPUs (AMD EPYC).", "Our DFT code, r²SCAN relaxation (6 atoms, 432 k-points, 4 steps): 8 s on 4 vCPUs (AMD EPYC).", "Our DFT code, r²SCAN DFPT electron–phonon coupling with its ground state, Boltzmann resistivity and Eliashberg equations (6 atoms, 432 k-points, 16-point q-mesh, 8,192-point fine k- and q-mesh): 10 min on 16 vCPUs (AMD EPYC).", "Together these used 2.7 vCPU-hours."]}}